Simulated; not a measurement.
{"formula": "Ag5Zn5Ga2", "space_group": "C2/m", "property": "Bader charges", "method": {"name": "r²SCAN, with Bader's analysis of the density", "program": "our DFT code", "known_error": "In our tests on over 100 crystals, our DFT code's and VASP's mean charges of an element differed by 0.01 e in the median, and by about 0.3 e at most, in perchlorates, where our DFT code's match a calculation with all the electrons."}, "notes": ["Sites are numbered by element in the order of the structure's list, and are given only where an element's atoms differ by 0.05 e or more.", "A Bader charge is not an oxidation state: in a salt it's usually smaller, and in an alloy it also counts how the atoms share the space.", "Our own script averages the atoms' charges, and gives any maximum of the density on a bond between two like atoms of a non-metal or metalloid to those atoms.", "Electrons between the atoms, as in an electride, count as an atom's unless the density has a maximum there."], "structure": {"cell": {"a": 12.135, "b": 3.924, "c": 8.924, "beta": 117.39}, "sites": [["Ag", "2a", 0, 0, 0], ["Ag", "4i", 0.158, 0, 0.4896], ["Ag", "4i", 0.2565, 0, 0.2442], ["Zn", "2d", 0, 0.5, 0.5], ["Zn", "4i", 0.3355, 0, -0.0009], ["Zn", "4i", 0.4128, 0, 0.7502], ["Ga", "4i", 0.085, 0, 0.7599]], "relaxed_in": "r²SCAN", "starting_structure": "a calculated one from the Alexandria database"}, "values": {"mean_charges_e": {"Ag": -0.23, "Zn": 0.21, "Ga": 0.03}, "charges_of_unlike_sites_e": {"Ag1": -0.3, "Ag2": -0.19, "Ag3": -0.23, "Zn1": 0.23, "Zn2": 0.17, "Zn3": 0.25}, "mean_basin_volumes_Å3": {"Ag": 17.6, "Zn": 13.8, "Ga": 15.9}}, "ground_state": {"method": "r²SCAN", "program": "our DFT code", "energy_above_hull_meV_per_atom": 55, "magnetic_order": "none"}, "run_times": {"this_property": ["Our DFT code, r²SCAN single point with Bader charges (12 atoms, 525 k-points): 24 s on 16 vCPUs (AMD EPYC)."]}}